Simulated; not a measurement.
{"formula": "Tl4Ce3S8", "space_group": "R-3m", "property": "band gap", "method": {"name": "HSE06, without phonons or spin–orbit coupling, but for the values that name the coupling", "program": "dft", "known_error": "In our three tests on gaps that end in an empty f level, HSE06 without spin–orbit coupling lay 0 to 1.1 eV above the measured optical gap."}, "notes": ["The change that spin–orbit coupling makes to the gap is from HSE06 made self-consistent with it.", "Coordinates of k are in the reciprocal axes of the conventional cell.", "The remaining notes are on the crystal's structure and ground state.", "r²SCAN leaves the 4f electron of trivalent Ce at the Fermi level, which can make an insulator a metal. A partly filled 4f shell has several states in r²SCAN, and a calculation can end in one that is up to 0.1 eV per atom above the lowest.", "The ground state's two gaps alone don't show whether spin–orbit coupling has inverted the bands."], "caution": "The crystal's structure or ground state is in some doubt; see the notes after the results.", "structure": {"cell": {"a": 8.295, "c": 23.043}, "sites": [["Tl", "3a", 0, 0, 0], ["Tl", "3b", 0, 0, 0.5], ["Tl", "6c", 0, 0, 0.3592], ["Ce", "9d", 0.5, 0, 0.5], ["S", "6c", 0, 0, 0.2268], ["S", "18h", 0.1504, 0.8496, 0.1016]], "relaxed_in": "r²SCAN+rVV10", "starting_structure": "a calculated one from the Alexandria database"}, "values": {"band_gap_eV": 0.9, "gap_type": "indirect", "valence_top_at": "zone-boundary point k = (0, 0.5, 1)", "conduction_bottom_at": "zone-boundary point k = (0, 0, 1.5)", "least_direct_gap_eV": 0.97, "least_direct_gap_at": "zone-boundary point k = (0, 0.5, 1)", "band_gap_with_spin_orbit_eV": 0.77, "least_direct_gap_with_spin_orbit_eV": 0.87}, "ground_state": {"method": "r²SCAN+rVV10", "program": "dft", "energy_above_hull_meV_per_atom": 133, "band_gap_eV": 0.31, "band_gap_with_spin_orbit_eV": 0.18, "magnetic_order": "none"}, "notes_on_the_results": {"notes": ["The remaining notes are on the crystal's structure and ground state.", "Its Ce comes out tetravalent, with no moment, which is doubtful in a compound without N, O, F or Cl: in our tests Ce was trivalent in all 30 such compounds that had a gap and a measured structure, though most of their formulas ask for that. So the real crystal, if it exists, may have moments on Ce, and then a narrower gap or none, whatever the method's usual error."]}, "run_times": {"this_property": ["HSE06 single point with band energies, 3 runs (15 atoms): from 83 s (16 k-points, bands at 3 k-points) to 3.1 min (50 k-points, bands at 2 k-points) on 16 vCPUs (Intel Xeon), summing to 6.0 min.", "HSE06 single point, 3 runs (15 atoms): from 34 s (16 k-points) to 2.4 min (50 k-points) on 16 vCPUs (Intel Xeon), summing to 4.0 min.", "HSE06+SOC single point with band energies, 2 runs (15 atoms, 25 k-points): 3.3 min (bands at 2 k-points) and 10 min (bands at 6 k-points) on 32 vCPUs.", "Together these used 10 vCPU-hours."]}}